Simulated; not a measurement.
{"series": "The cleavage of C49 TiSi2", "what_changes": "the plane", "about": "These values are gathered from the members' own records, and the series may have further members that aren't given here. A pair of members is compared in the methods that have both. The methods disagree on it if two put it in opposite orders, each by more than any stated margin, and it's otherwise too close to tell if one is within that margin. Signs are counted likewise. A percentage is null where the mean size is within the margin. Agreement between methods doesn't show that they're right.", "quantities": [{"quantity": "the lowest relaxed work of separation, in J/m²", "methods_and_checks": ["The work of separation is the energy to part the crystal at a cut, per unit area, and so is the sum of the two new faces' energies. The rigid one moves the two sides apart with no atom relaxed, and the traction is its slope with the opening. r²SCAN relaxed a member in VASP 6.6.1 (a patched build), and any other functional is a single point on its structures, strained to its own lattice but for HSE06 and r²SCAN+rVV10. The main method missed its check against published measurements, most of them taken from abstracts or at second hand: Griffith's toughness was off by 64% (1.3 MPa√m) at the median of 12 measured planes of metallic crystals, and too low in 9, as plastic flow adds to the real one, and the order was right in 60% of the pairs whose measurements differ by over 30%. The plane of lowest toughness was one that is seen to cleave most readily in 36 of 47 crystals."], "members": [{"member": "(0 1 0)", "r2SCAN": 3.62, "PBEsol": 3.84, "RPBE": 3.1, "r2SCAN+rVV10": 4.07}, {"member": "(0 0 1)", "r2SCAN": 3.28, "PBEsol": 3.61, "RPBE": 2.79, "r2SCAN+rVV10": 3.74}, {"member": "(1 1 0)", "note": "From either of two starts, a single point for PBEsol's value kept under half the moments of the state that it repeats, so it may be another magnetic state's. r²SCAN gave the host's atoms at the faces moments of up to 0.66 μB, though the crystal isn't a magnet. It tends to overstate metals' magnetism.", "r2SCAN": 3.9, "PBEsol": 4.23, "RPBE": 3.33, "r2SCAN+rVV10": 4.38}, {"member": "(1 0 0)", "note": "No wider cell was searched. r²SCAN gave the host's atoms at the faces moments of up to 0.64 μB, though the crystal isn't a magnet. It tends to overstate metals' magnetism.", "r2SCAN": 4.09, "PBEsol": 4.55, "RPBE": 3.53, "r2SCAN+rVV10": 4.59}, {"member": "(0 1 1)", "note": "No wider cell was searched.", "r2SCAN": 3.38, "PBEsol": 3.76, "RPBE": 2.88, "r2SCAN+rVV10": 3.85}], "agreement": {"margin": 0.03, "all methods": {"on_each_member's_sign": {"agree": 5, "disagree": 0}, "on_each_pair's_order": {"agree": 10, "disagree": 0}}, "PBEsol against r2SCAN": {"on_each_member's_sign": {"agree": 5, "disagree": 0}, "on_each_pair's_order": {"agree": 10, "disagree": 0}, "mean_difference": 0.344, "mean_absolute_difference_as_percent_of_the_mean_size": 9.4, "mean_absolute_difference_in_changes_between_members_as_percent_of_their_mean_size": 24.8}, "RPBE against r2SCAN": {"on_each_member's_sign": {"agree": 5, "disagree": 0}, "on_each_pair's_order": {"agree": 10, "disagree": 0}, "mean_difference": -0.528, "mean_absolute_difference_as_percent_of_the_mean_size": 14.4, "mean_absolute_difference_in_changes_between_members_as_percent_of_their_mean_size": 10.3}, "r2SCAN+rVV10 against r2SCAN": {"on_each_member's_sign": {"agree": 5, "disagree": 0}, "on_each_pair's_order": {"agree": 10, "disagree": 0}, "mean_difference": 0.472, "mean_absolute_difference_as_percent_of_the_mean_size": 12.9, "mean_absolute_difference_in_changes_between_members_as_percent_of_their_mean_size": 5.6}}}, {"quantity": "the rigid work of separation, in J/m²", "methods_and_checks": ["The work of separation is the energy to part the crystal at a cut, per unit area, and so is the sum of the two new faces' energies. The rigid one moves the two sides apart with no atom relaxed, and the traction is its slope with the opening. r²SCAN relaxed a member in VASP 6.6.1 (a patched build), and any other functional is a single point on its structures, strained to its own lattice but for HSE06 and r²SCAN+rVV10. The main method missed its check against published measurements, most of them taken from abstracts or at second hand: Griffith's toughness was off by 64% (1.3 MPa√m) at the median of 12 measured planes of metallic crystals, and too low in 9, as plastic flow adds to the real one, and the order was right in 60% of the pairs whose measurements differ by over 30%. The plane of lowest toughness was one that is seen to cleave most readily in 36 of 47 crystals."], "members": [{"member": "(0 1 0)", "r2SCAN": 3.7, "PBEsol": 3.93, "RPBE": 3.18, "r2SCAN+rVV10": 4.16}, {"member": "(0 0 1)", "r2SCAN": 3.57, "PBEsol": 3.82, "RPBE": 3.04, "r2SCAN+rVV10": 4.02}, {"member": "(1 1 0)", "note": "From either of two starts, a single point for PBEsol's value kept under half the moments of the state that it repeats, so it may be another magnetic state's. r²SCAN gave the host's atoms at the faces moments of up to 0.66 μB, though the crystal isn't a magnet. It tends to overstate metals' magnetism.", "r2SCAN": 4.33, "PBEsol": 4.64, "RPBE": 3.78, "r2SCAN+rVV10": 4.8}, {"member": "(1 0 0)", "note": "No wider cell was searched. r²SCAN gave the host's atoms at the faces moments of up to 0.64 μB, though the crystal isn't a magnet. It tends to overstate metals' magnetism.", "r2SCAN": 4.51, "PBEsol": 4.85, "RPBE": 3.91, "r2SCAN+rVV10": 4.99}, {"member": "(0 1 1)", "note": "No wider cell was searched.", "r2SCAN": 3.7, "PBEsol": 4.01, "RPBE": 3.16, "r2SCAN+rVV10": 4.17}], "agreement": {"margin": 0.03, "all methods": {"on_each_member's_sign": {"agree": 5, "disagree": 0}, "on_each_pair's_order": {"agree": 9, "disagree": 0, "too_close_to_tell": 1}}, "PBEsol against r2SCAN": {"on_each_member's_sign": {"agree": 5, "disagree": 0}, "on_each_pair's_order": {"agree": 9, "disagree": 0, "too_close_to_tell": 1}, "mean_difference": 0.288, "mean_absolute_difference_as_percent_of_the_mean_size": 7.3, "mean_absolute_difference_in_changes_between_members_as_percent_of_their_mean_size": 11.2}, "RPBE against r2SCAN": {"on_each_member's_sign": {"agree": 5, "disagree": 0}, "on_each_pair's_order": {"agree": 9, "disagree": 0, "too_close_to_tell": 1}, "mean_difference": -0.548, "mean_absolute_difference_as_percent_of_the_mean_size": 13.8, "mean_absolute_difference_in_changes_between_members_as_percent_of_their_mean_size": 7.2}, "r2SCAN+rVV10 against r2SCAN": {"on_each_member's_sign": {"agree": 5, "disagree": 0}, "on_each_pair's_order": {"agree": 9, "disagree": 0, "too_close_to_tell": 1}, "mean_difference": 0.466, "mean_absolute_difference_as_percent_of_the_mean_size": 11.8, "mean_absolute_difference_in_changes_between_members_as_percent_of_their_mean_size": 2.8}}}, {"quantity": "the peak of the rigid traction, in GPa", "methods_and_checks": ["The work of separation is the energy to part the crystal at a cut, per unit area, and so is the sum of the two new faces' energies. The rigid one moves the two sides apart with no atom relaxed, and the traction is its slope with the opening. r²SCAN relaxed a member in VASP 6.6.1 (a patched build), and any other functional is a single point on its structures, strained to its own lattice but for HSE06 and r²SCAN+rVV10. The main method missed its check against published measurements, most of them taken from abstracts or at second hand: Griffith's toughness was off by 64% (1.3 MPa√m) at the median of 12 measured planes of metallic crystals, and too low in 9, as plastic flow adds to the real one, and the order was right in 60% of the pairs whose measurements differ by over 30%. The plane of lowest toughness was one that is seen to cleave most readily in 36 of 47 crystals."], "members": [{"member": "(0 1 0)", "r2SCAN": 28.8, "PBEsol": 29.4, "RPBE": 25.8, "r2SCAN+rVV10": 29.7}, {"member": "(0 0 1)", "r2SCAN": 35.4, "PBEsol": 35.6, "RPBE": 31.1, "r2SCAN+rVV10": 36.2}, {"member": "(1 1 0)", "note": "From either of two starts, a single point for PBEsol's value kept under half the moments of the state that it repeats, so it may be another magnetic state's. r²SCAN gave the host's atoms at the faces moments of up to 0.66 μB, though the crystal isn't a magnet. It tends to overstate metals' magnetism.", "r2SCAN": 28.9, "PBEsol": 30.3, "RPBE": 25.9, "r2SCAN+rVV10": 29.8}, {"member": "(1 0 0)", "note": "No wider cell was searched. r²SCAN gave the host's atoms at the faces moments of up to 0.64 μB, though the crystal isn't a magnet. It tends to overstate metals' magnetism.", "r2SCAN": 30.4, "PBEsol": 31.5, "RPBE": 27.0, "r2SCAN+rVV10": 31.3}, {"member": "(0 1 1)", "note": "No wider cell was searched.", "r2SCAN": 33.7, "PBEsol": 34.2, "RPBE": 29.8, "r2SCAN+rVV10": 34.5}], "agreement": {"margin": 0.3, "all methods": {"on_each_member's_sign": {"agree": 5, "disagree": 0}, "on_each_pair's_order": {"agree": 9, "disagree": 0, "too_close_to_tell": 1}}, "PBEsol against r2SCAN": {"on_each_member's_sign": {"agree": 5, "disagree": 0}, "on_each_pair's_order": {"agree": 9, "disagree": 0, "too_close_to_tell": 1}, "mean_difference": 0.76, "mean_absolute_difference_as_percent_of_the_mean_size": 2.4, "mean_absolute_difference_in_changes_between_members_as_percent_of_their_mean_size": 16.7}, "RPBE against r2SCAN": {"on_each_member's_sign": {"agree": 5, "disagree": 0}, "on_each_pair's_order": {"agree": 9, "disagree": 0, "too_close_to_tell": 1}, "mean_difference": -3.52, "mean_absolute_difference_as_percent_of_the_mean_size": 11.2, "mean_absolute_difference_in_changes_between_members_as_percent_of_their_mean_size": 19.4}, "r2SCAN+rVV10 against r2SCAN": {"on_each_member's_sign": {"agree": 5, "disagree": 0}, "on_each_pair's_order": {"agree": 9, "disagree": 0, "too_close_to_tell": 1}, "mean_difference": 0.86, "mean_absolute_difference_as_percent_of_the_mean_size": 2.7, "mean_absolute_difference_in_changes_between_members_as_percent_of_their_mean_size": 1.7}}}, {"quantity": "Griffith's toughness at its least, in MPa√m", "methods_and_checks": ["The work of separation is the energy to part the crystal at a cut, per unit area, and so is the sum of the two new faces' energies. The rigid one moves the two sides apart with no atom relaxed, and the traction is its slope with the opening. r²SCAN relaxed a member in VASP 6.6.1 (a patched build), and any other functional is a single point on its structures, strained to its own lattice but for HSE06 and r²SCAN+rVV10. The main method missed its check against published measurements, most of them taken from abstracts or at second hand: Griffith's toughness was off by 64% (1.3 MPa√m) at the median of 12 measured planes of metallic crystals, and too low in 9, as plastic flow adds to the real one, and the order was right in 60% of the pairs whose measurements differ by over 30%. The plane of lowest toughness was one that is seen to cleave most readily in 36 of 47 crystals."], "members": [{"member": "(0 1 0)", "r2SCAN": 0.89}, {"member": "(0 0 1)", "r2SCAN": 0.99}, {"member": "(1 1 0)", "note": "From either of two starts, a single point for PBEsol's value kept under half the moments of the state that it repeats, so it may be another magnetic state's. r²SCAN gave the host's atoms at the faces moments of up to 0.66 μB, though the crystal isn't a magnet. It tends to overstate metals' magnetism.", "r2SCAN": 1.02}, {"member": "(1 0 0)", "note": "No wider cell was searched. r²SCAN gave the host's atoms at the faces moments of up to 0.64 μB, though the crystal isn't a magnet. It tends to overstate metals' magnetism.", "r2SCAN": 1.05}, {"member": "(0 1 1)", "note": "No wider cell was searched.", "r2SCAN": 0.99}]}]}